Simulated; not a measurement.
{"material": "amorphous Al₈₀Mg₂₀ oxynitride with 9% N", "nominal_atomic_percent": {"Al": 34.19, "Mg": 8.55, "N": 5.15, "O": 52.11}, "how_its_cells_were_made": "The learned potential PET-MAD-S 1.6 cooled 6 melts of about 98 atoms (starting temperature 3100 to 3500 K) at 68 to 77 K/ps, with its pressure corrected to DFT's, to 45% of their starting temperature, and then to 300 K in a few ps. VASP, in r²SCAN+rVV10 without spin, then relaxed each glass's atoms and volume at 0 K. Springs kept the hot anions from pairing. So fast a quench leaves more disorder than a real glass has, and the composition may really crystallise or unmix.", "cell": "Number 3 of 6. One cell's values scatter about the glass's.", "atoms_in_the_cell": {"Al": 33, "Mg": 8, "N": 5, "O": 50}, "structure": {"method": "A learned potential's quench, last relaxed in r²SCAN+rVV10 by our DFT code.", "cubic_cell_side_angstrom": 10.285, "positions_angstrom": {"Al": [[1.61, 8.01, 0.23], [0.37, 10.16, 1.97], [0.31, 4.09, 6.46], [2.98, 2.42, 8.24], [6.06, 9.14, 10.11], [8.63, 5.43, 9.11], [1.56, 4.66, 8.91], [0.7, 8.64, 8.32], [5.51, 4.48, 9.16], [4.38, 1.9, 3.03], [8.37, 10.17, 2.96], [3.79, 9.67, 8.85], [9.49, 6.71, 6.59], [8.05, 1.96, 6.81], [5.4, 9.23, 3.01], [7.96, 2.85, 9.98], [2.58, 7.55, 2.62], [7.68, 5.65, 3.96], [4.49, 5.92, 3.91], [1.41, 5.13, 3.68], [3.32, 0.45, 5.46], [4.63, 8.52, 5.97], [0.75, 3.22, 0.89], [1.87, 7.92, 5.56], [5.87, 3.74, 5.31], [7.48, 9.06, 5.58], [9.85, 7.8, 3.91], [7.24, 2.7, 2.69], [3.9, 6.66, 9.79], [6.64, 6.26, 6.86], [3.51, 4.56, 1.28], [1.05, 1.03, 9.51], [8.44, 10.26, 8.4]], "Mg": [[6.32, 6.49, 1.34], [9.16, 5.14, 1.74], [2.96, 3.19, 5.42], [3.59, 5.55, 6.93], [5.57, 1.02, 7.38], [9.71, 3.06, 4.09], [4.93, 1.78, 0.39], [8.72, 8.15, 0.34]], "N": [[4.32, 4.67, 5.24], [10.24, 10.22, 8.63], [7.63, 0.15, 6.72], [4.9, 5.38, 0.36], [1.29, 7.06, 3.94]], "O": [[2.11, 3.93, 7.26], [1.26, 2.76, 9.19], [2.73, 5.98, 8.67], [9.44, 2.77, 6.13], [6.44, 2.64, 6.54], [7.28, 4.23, 9.08], [6.24, 7.81, 6.08], [2.81, 0.87, 9.19], [4.48, 3.05, 9.0], [2.3, 8.7, 9.07], [0.46, 4.15, 2.49], [3.12, 1.66, 4.18], [0.71, 7.59, 6.92], [2.02, 9.62, 5.53], [9.38, 3.69, 0.33], [6.84, 2.47, 0.98], [3.58, 1.77, 6.7], [8.13, 1.74, 8.67], [0.81, 1.38, 1.08], [9.01, 9.8, 1.35], [4.97, 0.48, 2.17], [8.16, 6.53, 7.74], [2.8, 7.0, 0.92], [4.21, 7.73, 3.27], [0.12, 7.6, 9.76], [8.82, 6.68, 3.03], [7.6, 9.03, 9.33], [1.61, 8.95, 1.73], [9.97, 9.56, 3.56], [8.15, 4.14, 3.16], [3.88, 2.9, 1.68], [6.23, 8.49, 1.46], [4.73, 8.17, 9.46], [6.11, 5.94, 3.2], [4.72, 9.77, 4.72], [1.93, 4.49, 0.41], [5.35, 5.68, 7.86], [4.31, 9.7, 7.18], [5.85, 2.71, 3.77], [7.06, 5.14, 5.54], [8.84, 7.9, 5.42], [10.18, 4.98, 8.22], [5.33, 0.32, 9.44], [8.52, 1.6, 3.22], [3.05, 5.37, 2.88], [8.17, 6.23, 0.37], [7.1, 9.36, 3.83], [1.23, 3.82, 4.86], [9.8, 5.41, 5.54], [3.44, 7.25, 5.95]]}}, "density": {"method": "The volume that VASP's r²SCAN+rVV10 gave after the learned potential's quench.", "known_error": "It was 4% from the measured density (root mean square) in 45 oxide glasses and dense films.", "g_per_cm3": 2.98}, "thermal_conductivity": {"method": "Calculated by the harmonic theory of Allen and Feldman, in r²SCAN+rVV10 without spin, by our plane-wave PAW DFT code. That relaxed the cell's atoms again at its volume, to 0.003 eV/Å, and found its force constants by perturbation theory, at 500 eV and Γ. They were interpolated to 4×4×4 wavevectors, with the long-ranged forces of the Born charges. A mode's diffusivity sums its couplings to the others by the heat flux, and we gave that sum's delta function a Gaussian's standard deviation of 1.6 meV, which is four spacings of the lower half of the modes. The modes have Bose–Einstein statistics, and the structure is frozen at every temperature. Anharmonicity, the long free paths of sound waves, any electrons' heat and a film's interfaces are left out.", "known_error": "It usually reads low, and it failed its check on films. For about 55 bulk oxide glasses at room temperature, it gave a median 0.8 of the measured value, and 0.65 to 1.1 for eight in ten. About a quarter of those were measured as diffusivities, which we multiplied by our own heat capacities. For 19 oxide and nitride films the median was 0.8 too, but that range was 0.5 to 1.6, and it predicted the changes between one laboratory's films no better than assuming none. In–Zn and In–Ga–Zn oxides read 0.45 to 0.75, and no oxide of Hf or Zr could be checked. Other temperatures are nearly unchecked, and the cold values can be much lower still, as Si₃N₄'s was at 100 K.", "cautions": ["Some of these results are doubtful; see the notes after them."], "at_300_k_w_per_m_k": 1.51, "along_x_y_and_z_at_300_k_w_per_m_k": [1.5, 1.57, 1.47], "by_temperature_w_per_m_k": {"100 K": 0.607, "150 K": 0.947, "200 K": 1.2, "250 K": 1.38, "300 K": 1.51, "400 K": 1.68, "500 K": 1.78, "600 K": 1.84}, "notes_on_the_results": {"cautions": ["In this cell, halving or doubling the Gaussian changes the value at 100 K by 10%."]}}, "dielectric_response": {"method": "Perturbation theory in r²SCAN+rVV10 by our DFT code, on a shifted 2×2×2 mesh, with the ions' part from the harmonic modes at Γ. One soft mode can dominate that part in a cell.", "known_error": "These weren't themselves checked against measurements. In 356 oxide cells both constants were a median 2% above those of a method in VASP, whose static constant erred by about 25% against measured oxides. That one was 1.6 to 1.8 times too high for five of nine films with much La or Zr, and only 0.4 to 0.6 of the four highest measured constants, those of Nb₂O₅, SrTa₂O₆, LaLuO₃ and a bismuth borate.", "electronic_dielectric_constant": 2.89, "static_dielectric_constant": 8.27, "mean_born_charges_e": {"Al": 2.65, "Mg": 1.98, "N": -2.09, "O": -1.86}}, "run_times": ["r²SCAN+rVV10 relaxation, perturbation theory with a field and Allen–Feldman sums in our DFT code (96 atoms): 352 s on 16 vCPUs (AMD EPYC)."]}